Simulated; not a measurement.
{"formula": "TiPt3", "space_group": "Pm-3m", "property": "Raman spectrum", "method": {"name": "harmonic modes at Γ, from force constants by perturbation theory in r²SCAN", "program": "The DFT code, with our own scripts for the modes and their symmetries", "known_error": "In our tests on 8 metals, half of 23 measured Raman lines were met within 2.1%, but three were 13 to 15% off."}, "notes": ["The k-points can move a metal's low modes far: in our tests a denser mesh raised one by half in one metal, and made a large imaginary one real in another.", "The values leave out spin–orbit coupling."], "structure": {"cell": {"a": 3.921}, "sites": [["Ti", "1a", 0, 0, 0], ["Pt", "3c", 0, 0.5, 0.5]], "relaxed_in": "r²SCAN", "starting_structure": "a measured one from the Crystallography Open Database"}, "values": {"lines_allowed_by_symmetry": 0, "strongest_line_cm-1": null, "strongest_line_percent_of_area": null, "strongest_line_efficiency_1e-9_per_cm_per_sr": 0, "total_efficiency_1e-9_per_cm_per_sr": 0, "lines": [], "optical_modes_by_where_symmetry_allows_them": {"infrared": "2T1u", "neither Raman nor infrared": "T2u"}}, "ground_state": {"method": "r²SCAN", "program": "dft", "energy_above_hull_meV_per_atom": 0, "magnetic_order": "none"}, "notes_on_the_results": {"notes": ["There is no first-order Raman line. Weaker scattering by pairs of phonons isn't calculated.", "A separate calculation of its harmonic spectrum, by frozen waves, found no imaginary mode at its own wavevectors."]}, "run_times": {"this_property": ["r²SCAN DFPT Γ-point phonons with their ground state (4 atoms, 3,456 k-points): 91 s on 16 vCPUs (AMD EPYC)."]}}